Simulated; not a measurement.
{"formula": "Fe2As3P", "space_group": "Pm", "property": "spin–orbit splittings at the band edges", "method": {"name": "r²SCAN with spin–orbit coupling", "program": "dft", "known_error": "In our tests on 11 semiconductors with no atom heavier than tellurium, r²SCAN's split-off energies were typically 5% under the measured ones (in Carrier and Wei, arXiv:cond-mat/0403409), while its gaps are usually too narrow, and its spin splittings have had only one test against measurement (Sakano et al., arXiv:1205.3005)."}, "notes": ["The bands, and so the gap, were made self-consistent with spin–orbit coupling, with no atom moved.", "Coordinates of k are in the reciprocal axes of the conventional cell.", "The remaining notes are on the crystal's structure and ground state.", "r²SCAN puts the magnetic metals Cr, Fe and Co too low in energy beside many of their compounds, so one that has been made can seem unstable, most of all where that element is among its competing phases."], "caution": "The crystal's structure or ground state is in some doubt; see the notes after the results.", "structure": {"cell": {"a": 5.172, "b": 2.836, "c": 5.887, "beta": 90.7}, "sites": [["Fe", "1a", 0, 0, 0], ["Fe", "1b", 0.4813, 0.5, 0.4846], ["As", "1a", 0.165, 0, 0.6317], ["As", "1a", 0.808, 0, 0.3565], ["As", "1b", 0.6578, 0.5, 0.8638], ["P", "1b", 0.3063, 0.5, 0.1313]], "relaxed_in": "r²SCAN", "starting_structure": "a calculated one from the Open Quantum Materials Database"}, "values": {"r²SCAN_gap_without_the_coupling_eV": 0.46, "r²SCAN_gap_with_the_coupling_eV": 0.45, "valence_top_at": "near k = (0, 0.19, 0.5)", "conduction_bottom_at": "near k = (0, 0.27, 0)", "valence_spin_splitting_meV": 19, "conduction_spin_splitting_meV": 8}, "ground_state": {"method": "r²SCAN", "program": "dft", "energy_above_hull_meV_per_atom": 26, "magnetic_order": "none"}, "notes_on_the_results": {"notes": ["Without the coupling, neither edge is a threefold level that lies clear of the other bands, so no split-off energy is given.", "Spins at the valence edge: the band's two branches lie 19 meV apart, with their spins along [1 0 3]. The edge is a valley away from the k-points at which time reversal makes them meet, so it has no linear coefficient.", "Spins at the conduction edge: the band's two branches lie 7.9 meV apart. The edge is a valley away from the k-points at which time reversal makes them meet, so it has no linear coefficient.", "The remaining notes are on the crystal's structure and ground state.", "In r²SCAN, a gap as narrow as this crystal's is often half the real one, or less."]}, "run_times": {"this_property": ["r²SCAN+SOC single point with band energies (6 atoms, 168 k-points, with a search for the band edges over many further k-points): 21 s on 16 vCPUs (AMD EPYC)."]}}